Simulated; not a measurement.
{"formula": "MgGa2SnAs4", "space_group": "I-42m", "property": "point defect", "of": {"defect": "Al on Mg's site"}, "method": {"name": "HSE06 supercell at one k-point, with the atoms held where r²SCAN+rVV10 left them after a search in PBEsol, and corrected for its size", "program": "VASP 6.6.1, with our DFT code for the band gap and the permittivities, and pydefect 0.10.1 for the correction", "known_error": "Twenty donors' levels were 0.13 eV from measured ones on average, but the eight deeper than 0.1 eV were 0.3 off and the worst 1.2."}, "notes": ["Charges from +1 to −1 were calculated, in a supercell of 48 atoms whose images lie 10.9 Å apart. There, at one mean-value k-point, away from Γ, VASP relaxed ten defect structures with PBEsol, and then, with r²SCAN+rVV10, the best at each charge that the defect held. A relaxation stops, often at its first step in the second functional, once it is predicted to gain under 4 meV more in the first or 8 meV in the second, and that gain is counted. One that runs out of steps may have up to 50 meV left. The size correction (after Kumagai and Oba) uses a static permittivity of 13.2 to 13.4 by axis.", "Only the nearest neighbours are listed, so longer bonds may be left out.", "A shallow level's depth isn't the hybrid's own, since the model takes its mass and permittivity from the study in r²SCAN.", "The remaining notes are on the crystal's structure and ground state.", "With spin–orbit coupling a gap in r²SCAN+rVV10 is usually too narrow, so it needn't be nearer the real one than the gap without."], "caution": "Some of these results are doubtful; see the notes after them.", "structure": {"cell": {"a": 5.819, "c": 11.735}, "sites": [["Mg", "2a", 0, 0, 0], ["Ga", "4d", 0, 0.5, 0.25], ["Sn", "2b", 0, 0, 0.5], ["As", "8i", 0.2471, 0.2471, 0.1333]], "relaxed_in": "r²SCAN+rVV10", "starting_structure": "a calculated one from the Alexandria database"}, "values": {"host_band_gap_eV": 1.17, "stable_charges": [1, 0], "transition_levels": [{"charges": "+1/0", "above_valence_band_eV": 1.17, "below_conduction_band_eV": 0.0, "kind": "shallow donor"}]}, "ground_state": {"method": "r²SCAN+rVV10", "program": "our DFT code", "energy_above_hull_meV_per_atom": 24, "magnetic_order": "none"}, "notes_on_the_results": {"notes": ["VASP then ran HSE06 on two of the defect's structures and on the perfect cell, with the atoms held. Those are the states that were stable in r²SCAN or might become so, and the hybrid hasn't tested any other charge. The valence-band top is the perfect cell's highest level, moved by r²SCAN's step from its k-point to the true top, and the gap of 1.2 eV is HSE06's by our DFT code. These values leave out spin–orbit coupling, which narrows the ground state's gap by 0.10 eV.", "As the Fermi level rises through the gap, the defect's charge goes from +1 to 0. (+1/0) is shallow: no deeper state of its electron was found, and a hydrogen-like model with a calculated band mass of 0.086 free-electron masses binds it by under 0.01 eV. No negative state was found to be stable in the gap.", "Counting from the valence-band top, the study from r²SCAN+rVV10's energies, in the same gap, has (+1/0) shallow, under 0.01 eV from the conduction-band bottom by a hydrogen-like model.", "At a charge of +1, it has 4 As at 2.49 Å, where Mg had 4 As at 2.57 Å.", "In HSE06 some of the charge is in a band at a charge of 0, so that state is left out.", "At a charge of −1 the extra electrons spread widely from each of the search's usual starting structures that settled in PBEsol, whose conduction band lies too low. So four distorted starting structures were relaxed again at a k-point where that band lies 0.41 eV higher. None gave a settled structure with those electrons localised in the gap. A DX centre isn't ruled out.", "These further numbers aren't settled. A state at a charge of 0 isn't counted, since some of the charge is in a band. If it is counted, then by HSE06's own states, at +1 and 0, (+1/0) lies 0.55 eV inside the conduction band. The energy of so spread an electron depends on the cell. At its one k-point, the perfect crystal's lowest empty level lies 0.88 eV above the conduction-band bottom, and the electron gains up to 0.11 eV by exchange with itself.", "The remaining notes are on the crystal's structure and ground state.", "At its size, the gap in r²SCAN+rVV10 is typically 20 to 40% too narrow, by our tests, and can be under half the real one."]}, "run_times": {"this_property": ["Our DFT code, r²SCAN single point, 2 runs (8 atoms): 5 s (75 k-points) and 13 s (200 k-points) on 4 vCPUs (Intel Xeon).", "Our DFT code, r²SCAN single point with band energies, 3 runs (8 atoms): from 6 s (5×5×5 k-mesh, bands at 4 k-points) to 12 s (147 k-points, bands at 70 k-points) on 4 vCPUs, summing to 28 s.", "Our DFT code, HSE06 single point with band energies (8 atoms, 75 k-points, bands at 1 k-point): 58 s on 16 vCPUs (Intel Xeon).", "Our DFT code, r²SCAN DFPT Γ-point phonons, permittivity and Born charges with their ground state (8 atoms, 147 k-points, further k-points of its own for the field's response): 62 s on 16 vCPUs (AMD EPYC).", "pydefect, finite-size charge corrections, 10 runs: 2 s each on 4 vCPUs (Intel Xeon), summing to 20 s.", "Its runs, timed or not, include those on the perfect crystal, and the semilocal search for the defect's structures."]}}